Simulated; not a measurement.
{"formula": "Sr3Pd2Au2Sn4", "space_group": "Immm", "property": "orbital make-up of the electronic states", "method": {"name": "r²SCAN, with Löwdin's projections of the states", "program": "our DFT code", "known_error": "In our tests on 61 crystals, our DFT code and VASP agreed within 0.05 eV on a centre and 1 point on a share nine times in ten, but another choice of orbitals often changes a share by 10 to 60% of itself, and typically moves a centre by 0.1 eV, or by 0.3 for an early metal's d and 0.7 for a metal's p."}, "notes": ["Our DFT code projects the states on free atoms' orbitals, made orthogonal by Löwdin's method, and our own script averages over energy, so counts and shares are approximate.", "A shell's centre is the mean energy of the middle 80% of its filled states, over all its element's atoms, and its marks are the means around their 10% and 90% points. Its count includes its share of the bonds, so a formally empty shell has one too.", "Energies are from the Fermi level, and states are counted down to −12 eV, or −17 for Sn 5s and Sn 5p. A shell may have gaps between its marks, so its centre is a mean and needn't be a level. Weight in a distant band can pull a mark far out, and the centre too.", "Densities of states are of both spins, and are converged to about 5%, except beside narrow peaks and in dips. Those at the Fermi level are averaged over about 0.1 eV, so beside a steep edge they take in its tail.", "The rest of the states lies in shells that aren't named, such as most elements' outer s, or in no orbital, as between the atoms. Most metals' empty p shells aren't projected on, so their neighbours' counts and shares take in part of that weight.", "The empty d shell of Sr is projected on for the shares, and not for the counts.", "The d shell of Sr is wide enough to take in part of the neighbours' states, so its weight at the Fermi level can be too high.", "These states are calculated without spin–orbit coupling, which would split Au 5d and Sn 5p."], "structure": {"cell": {"a": 4.671, "b": 4.743, "c": 26.457}, "sites": [["Sr", "2a", 0, 0, 0], ["Sr", "4j", 0.5, 0, 0.3481], ["Pd", "4i", 0, 0, 0.2498], ["Au", "4j", 0.5, 0, 0.1007], ["Sn", "4i", 0, 0, 0.4469], ["Sn", "4j", 0.5, 0, 0.2032]], "relaxed_in": "r²SCAN", "starting_structure": "a calculated one from the Open Quantum Materials Database"}, "values": {"filled_shells": {"Pd 4d": {"electrons_per_atom": 9.4, "centre_eV": -3.25, "lower_mark_eV": -4.4, "upper_mark_eV": -2.0}, "Au 5d": {"electrons_per_atom": 9.7, "centre_eV": -4.82, "lower_mark_eV": -5.5, "upper_mark_eV": -3.9}, "Sn 5s": {"electrons_per_atom": 1.6, "centre_eV": -7.58, "lower_mark_eV": -9.1, "upper_mark_eV": -2.5}, "Sn 5p": {"electrons_per_atom": 3.3, "centre_eV": -2.51, "lower_mark_eV": -5.3, "upper_mark_eV": -0.4}}, "states_at_the_fermi_level_per_eV_per_atom": 0.49, "mean_states_per_eV_per_atom_in_ranges_from_the_fermi_level": {"−1.5 to 0 eV": 0.5, "−0.3 to 0 eV": 0.44, "0 to 0.3 eV": 0.48, "0 to 1.5 eV": 0.4}, "shares_at_the_fermi_level_percent": {"Sn 5p": 45, "Sr 4d": 26, "Pd 4d": 12, "Sn 5s": 3, "Au 5d": 3, "the rest": 10}, "states_at_the_fermi_level_per_eV_per_atom_of_its_element": {"Sr 4d": 0.47, "Pd 4d": 0.33, "Au 5d": 0.076, "Sn 5s": 0.043, "Sn 5p": 0.6}}, "ground_state": {"method": "r²SCAN", "program": "our DFT code", "energy_above_hull_meV_per_atom": 33, "magnetic_order": "none"}, "notes_on_the_results": {"notes": ["Within 1.5 eV of the Fermi level the density of states, per eV and atom and averaged over about 0.1 eV, is highest (0.60) at −0.95 eV. Within 1.5 eV of the Fermi level it is lowest (0.30) at +1.40 eV."]}, "run_times": {"this_property": ["Our DFT code, r²SCAN single point with density of states, 2 runs (11 atoms, 8×8×8 k-mesh, 14×14×14 k-mesh for the density of states): 80 to 98 s each on 16 vCPUs.", "Of these, the runs added for the analysis of the shells (methods run: r²SCAN) used 26 vCPU-minutes.", "Of these, the runs added for the analysis of the Fermi level (methods run: r²SCAN) used 21 vCPU-minutes.", "A calculation may also rest on runs that weren't added for it."]}}